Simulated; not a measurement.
{"molecule": "C2H4", "what": "How ethylene ionises, takes up an electron and breaks into ions, in the gas", "formula": "C2H4", "smiles": "C=C", "about": "Each species is calculated as one molecule in vacuum, in its lowest form found. Molecules are chosen to fill series, and some have never been made.", "series": ["The ions of fluoroethylenes, in the gas", "The ions of chloroethylenes, in the gas", "The ions of unsaturated hydrocarbons, in the gas", "The ions of the hydrides E2H4 of groups 14 and 15, in the gas", "Ions by the loss of CH2 from fluoroethylenes, in the gas", "Ions by the loss of H from fluoroethylenes, in the gas", "Ions by the loss of H from chloroethylenes, in the gas", "Ions by the loss of H from unsaturated hydrocarbons, in the gas", "Ions by the loss of H from the hydrides E2H4 of groups 14 and 15, in the gas"], "method": {"program": "PySCF 2.15.1, with density fitting. Our own code converges most of its orbitals, by direct minimisation, moves the atoms, and does some of its sums in a faster order.", "structures": "Relaxed in ωB97X-D3(BJ) and def2-TZVP (def2-SVP on C and H past 12 atoms), with core potentials beyond Kr, and with diffuse s and p functions for an anion. Differences of its forces gave the harmonic vibrations. Hirshfeld's charges and spins rest on spherical, spin-restricted Hartree–Fock atoms in their ground configurations, with fractional fillings.", "search": "A neutral's shapes, conformers and spins were searched with the learned potential OrbMol-v2, and then with DFT. Each ion was relaxed in its likely spins, first in def2-SVP, from the neutral's structure, from forms that the potential proposed and, with up to 8 atoms, from stretched and bent ones. It's the lowest form that any start reached, even if its bonds changed. Other isomers weren't searched for, and may lie lower.", "energies": "Differences of single points on those structures, with all electrons and scalar relativity (X2C), in x2c-TZVPPall with diffuse s, p and d functions (on H, x2c-TZVPall with a diffuse s). Each electronic state is the lowest found in ωB97X-D3(BJ), and the other methods start from it. Open shells are unrestricted, and so is a singlet where that was found to lower it. The main method is ωB97M-V, whose VV10 term is added after convergence, and B2GP-PLYP is a double hybrid. Each species has the spin that is lowest in ωB97M-V, unless all three other functionals put another lower. PBE0, and r²SCAN more so, tend to spread a hole or an extra electron too widely, which makes such ions too stable. An anion counts only if it holds its electron, in ωB97M-V and at its own structure, since the energy of one that doesn't depends on the basis.", "CCSD(T)": "On BHandHLYP's determinant of the same state, in x2c-QZVPPall with diffuse s to f functions (on H, x2c-TZVPPall with diffuse s and p). The empty orbitals are cut to the natural ones with fillings over about 10⁻⁴, and MP2 adds the rest. The valence is correlated, with the outer core of groups 1 to 12 and the filled d shell of groups 13 and 14. It isn't extrapolated to a complete basis.", "shared_terms": "Every method's value includes the same spin–orbit shift, from two-component X2C with Boettger's screening, in a split-valence basis, with 30% exact and 70% non-collinear Slater exchange, whose spin part is scaled where a transition metal's spin would otherwise change. In tests that scaling itself lowered a state by up to 0.14 eV (2% of an ionisation energy), and which states had it isn't recorded. The shift can also miss much of a degenerate level's lowering, which matters most in small radicals of heavy metals. Adiabatic values and thresholds are for 0 K, with the same unscaled zero-point energies. Vertical ones have none. An affinity is positive where the anion lies below the neutral.", "neutrals_whose_search_was_refined_in_PBE0-D3(BJ)_in_dft": ["C2H4", "CH2", "C2H3"]}, "checks_against_measurements": ["On 58 measured vertical ionisation energies of main-group molecules (all closed-shell, and mostly halides, hydrides and organics), ωB97M-V is off by a mean of 0.14 eV (1.3%), which passes the limit of 3% that was set beforehand, as do its trends. Its mean signed error is -0.7%, and its largest is 0.64 eV. Its differences between related molecules are 8% off, and 123 of the 123 that are clearly not zero have the right sign. The other methods' mean errors are PBE0-D3(BJ) 2.6% on 58, r²SCAN-D4 3.9% on 58, B2GP-PLYP-D3(BJ) 1.5% on 58, CCSD(T) 0.8% on 57.", "On 34 measured adiabatic ionisation energies of main-group molecules (mostly small hydrides, halides and alkyls, and none of Ga, In, Sn or Zn), ωB97M-V is off by a mean of 0.16 eV (1.6%), which passes the limit of 3% that was set beforehand, as do its trends. Its mean signed error is -1.5%, and its largest is 0.49 eV. Its differences between related molecules are 6% off, and 62 of the 63 that are clearly not zero have the right sign. The other methods' mean errors are PBE0-D3(BJ) 2.0% on 52, r²SCAN-D4 2.6% on 52, B2GP-PLYP-D3(BJ) 1.4% on 52, CCSD(T) 0.7% on 52. Cases that ωB97M-V was probably fitted to don't count for it.", "On 16 measured thresholds of dissociative ionisation (of halomethanes, three hydrides and three carbonyls), ωB97M-V is off by a mean of 0.25 eV (2.1%), which passes the limit of 3% that was set beforehand, as do its trends. Its mean signed error is -2.1%, and its largest is 0.86 eV. Its differences between related molecules are 8% off, and 20 of the 21 that are clearly not zero have the right sign. The other methods' mean errors are PBE0-D3(BJ) 0.8% on 16, r²SCAN-D4 2.1% on 16, B2GP-PLYP-D3(BJ) 4.0% on 16, CCSD(T) 1.0% on 14.", "Vertical affinities and the other thresholds have no check of their own."], "check_of_the_search": "120 of these molecules, of up to 25 atoms, were drawn at random and calculated again from other starts, with twice the search. Of 63 main-group ones, 59 kept their ionisation energies and adiabatic affinity within 0.05 eV (about 0.5% of an ionisation energy), and in 1 a value changed by over 0.2 eV or only one search found the ion. Of 57 with a transition metal, 54 kept their ionisation energies and adiabatic affinity within 0.05 eV (about 0.5% of an ionisation energy), and in none a value changed by over 0.2 eV or only one search found the ion.", "check_in_a_second_code": "Psi4 1.11 repeated ωB97M-V's single points for 56 small molecules drawn at random, from its own first guess and with no search for the electronic state. Of 99 adiabatic ionisation energies and affinities, 88 agree within 0.02 eV (about 0.2% of an ionisation energy, or 1% of an affinity), and 9 differ by over 0.1 eV. In 8 of those Psi4's total energies are the higher, as they would be if it stopped in a higher state. The median difference is 0.3 meV. ", "ionisation": {"vertical_ionisation_energy": {"eV": {"ωB97M-V": 10.53, "PBE0-D3(BJ)": 10.51, "r²SCAN-D4": 10.5, "B2GP-PLYP-D3(BJ)": 10.54, "CCSD(T)": 10.75}, "agreement": "They agree on its sign, and span 0.25 eV (2% of ωB97M-V's).", "of_which_eV": {"spin–orbit": 0.0}}, "adiabatic_ionisation_energy": {"eV": {"ωB97M-V": 10.23, "PBE0-D3(BJ)": 10.21, "r²SCAN-D4": 10.17, "B2GP-PLYP-D3(BJ)": 10.28, "CCSD(T)": 10.47}, "agreement": "They agree on its sign, and span 0.30 eV (3% of ωB97M-V's).", "of_which_eV": {"zero-point": -0.06, "spin–orbit": 0.0}}, "the_ion's_relaxation_from_the_neutral's_structure_in_ωB97M-V_eV": -0.23, "the_orbital_that_is_emptied_in_ωB97M-V": {"percent_on": {"C 2p": 96}, "rms_radius_Å": 1.2, "without_that_electron_it_is_a": "doublet"}}, "attachment": {"notes": ["At the neutral's structure, C2H4⁻ isn't bound in these calculations, so no vertical affinity is given.", "No form of C2H4⁻ was found that holds its electron and lies less than 1 eV above C2H4, in ωB97X-D3(BJ) and without zero-point energy."]}, "breaking": {"a_threshold_is": "The least energy that an electron has to bring, for two parts at rest in their lowest forms. An ion can appear later than that, since no barrier or rate of breaking is calculated, and attachment happens only at the molecule's resonances, which aren't calculated either. A negative threshold means that the step gives out energy. To break a bond into neutrals or an ion pair, an electron usually has to excite the molecule first, which can take several eV more than the energy given. Only the breaks that are listed were calculated, and another, such as one within a ligand or the loss of H2 or HX, may need less.", "breaks": [{"parts": [{"species": "CH2", "name": "methylene", "spins": {"CH2": "triplet", "CH2⁺": "doublet", "CH2⁻": "doublet"}, "in_ωB97M-V_eV": {"adiabatic ionisation energy": 10.28, "adiabatic electron affinity": 0.65}}], "thresholds": [{"bond dissociation energy at 0 K": "C2H4 → CH2 + CH2", "eV": {"ωB97M-V": 7.45, "PBE0-D3(BJ)": 7.22, "r²SCAN-D4": 6.89, "B2GP-PLYP-D3(BJ)": 7.33, "CCSD(T)": 7.4}, "agreement": "They agree on its sign, and span 0.56 eV (8% of ωB97M-V's).", "of_which_eV": {"zero-point": -0.46, "spin–orbit": 0.0}}, {"dissociative ionisation": "e⁻ + C2H4 → CH2⁺ + CH2 + 2 e⁻", "eV": {"ωB97M-V": 17.73, "PBE0-D3(BJ)": 17.7, "r²SCAN-D4": 17.49, "B2GP-PLYP-D3(BJ)": 17.58, "CCSD(T)": 17.74}, "agreement": "They agree on its sign, and span 0.25 eV (1% of ωB97M-V's).", "of_which_eV": {"zero-point": -0.48, "spin–orbit": 0.0}, "dissociation_energy_of_C2H4⁺_into_these_in_ωB97M-V_eV": 7.5}, {"dissociative attachment": "e⁻ + C2H4 → CH2⁻ + CH2", "eV": {"ωB97M-V": 6.8, "PBE0-D3(BJ)": 6.67, "r²SCAN-D4": 6.36, "B2GP-PLYP-D3(BJ)": 6.77, "CCSD(T)": 6.77}, "agreement": "They agree on its sign, and span 0.44 eV (6% of ωB97M-V's).", "of_which_eV": {"zero-point": -0.5, "spin–orbit": 0.0}}, {"ion pair": "e⁻ + C2H4 → CH2⁺ + CH2⁻ + e⁻", "eV": {"ωB97M-V": 17.08, "PBE0-D3(BJ)": 17.15, "r²SCAN-D4": 16.96, "B2GP-PLYP-D3(BJ)": 17.03, "CCSD(T)": 17.11}, "agreement": "They agree on its sign, and span 0.19 eV (1% of ωB97M-V's).", "of_which_eV": {"zero-point": -0.52, "spin–orbit": 0.0}}]}, {"parts": [{"species": "C2H3", "name": "vinyl radical", "spins": {"C2H3": "doublet", "C2H3⁺": "singlet", "C2H3⁻": "singlet"}, "in_ωB97M-V_eV": {"adiabatic ionisation energy": 8.45, "adiabatic electron affinity": 0.7}}, {"species": "H", "name": "hydrogen atom", "spins": {"H": "doublet", "H⁺": "singlet", "H⁻": "singlet"}, "in_ωB97M-V_eV": {"adiabatic ionisation energy": 13.45, "adiabatic electron affinity": 0.76}}], "thresholds": [{"bond dissociation energy at 0 K": "C2H4 → C2H3 + H", "eV": {"ωB97M-V": 4.7, "PBE0-D3(BJ)": 4.55, "r²SCAN-D4": 4.47, "B2GP-PLYP-D3(BJ)": 4.64, "CCSD(T)": 4.7}, "agreement": "They agree on its sign, and span 0.23 eV (5% of ωB97M-V's).", "of_which_eV": {"zero-point": -0.4, "spin–orbit": 0.0}}, {"dissociative ionisation": "e⁻ + C2H4 → C2H3⁺ + H + 2 e⁻", "eV": {"ωB97M-V": 13.15, "PBE0-D3(BJ)": 13.25, "r²SCAN-D4": 13.22, "B2GP-PLYP-D3(BJ)": 13.21, "CCSD(T)": 13.32}, "agreement": "They agree on its sign, and span 0.17 eV (1% of ωB97M-V's).", "of_which_eV": {"zero-point": -0.45, "spin–orbit": 0.0}, "dissociation_energy_of_C2H4⁺_into_these_in_ωB97M-V_eV": 2.92}, {"dissociative ionisation": "e⁻ + C2H4 → C2H3 + H⁺ + 2 e⁻", "eV": {"ωB97M-V": 18.15, "PBE0-D3(BJ)": 18.19, "r²SCAN-D4": 18.07, "B2GP-PLYP-D3(BJ)": 18.22, "CCSD(T)": 18.3}, "agreement": "They agree on its sign, and span 0.23 eV (1% of ωB97M-V's).", "of_which_eV": {"zero-point": -0.4, "spin–orbit": 0.0}, "dissociation_energy_of_C2H4⁺_into_these_in_ωB97M-V_eV": 7.92}, {"dissociative attachment": "e⁻ + C2H4 → C2H3⁻ + H", "eV": {"ωB97M-V": 4.0, "PBE0-D3(BJ)": 4.03, "r²SCAN-D4": 4.01, "B2GP-PLYP-D3(BJ)": 4.04, "CCSD(T)": 4.03}, "agreement": "They agree on its sign, and span 0.04 eV (1% of ωB97M-V's).", "of_which_eV": {"zero-point": -0.42, "spin–orbit": 0.0}}, {"dissociative attachment": "e⁻ + C2H4 → C2H3 + H⁻", "eV": {"ωB97M-V": 3.94, "PBE0-D3(BJ)": 3.97, "r²SCAN-D4": 3.79, "B2GP-PLYP-D3(BJ)": 4.13, "CCSD(T)": 3.98}, "agreement": "They agree on its sign, and span 0.34 eV (9% of ωB97M-V's).", "of_which_eV": {"zero-point": -0.4, "spin–orbit": 0.0}}, {"ion pair": "e⁻ + C2H4 → C2H3⁺ + H⁻ + e⁻", "eV": {"ωB97M-V": 12.39, "PBE0-D3(BJ)": 12.67, "r²SCAN-D4": 12.54, "B2GP-PLYP-D3(BJ)": 12.71, "CCSD(T)": 12.6}, "agreement": "They agree on its sign, and span 0.32 eV (3% of ωB97M-V's).", "of_which_eV": {"zero-point": -0.45, "spin–orbit": 0.0}}]}], "notes": ["In ωB97M-V the lowest dissociative ionisation here is e⁻ + C2H4 → C2H3⁺ + H + 2 e⁻, at 13.15 eV. It's the lowest in the other methods too.", "In ωB97M-V the lowest dissociative attachment here is e⁻ + C2H4 → C2H3 + H⁻, at 3.94 eV. Another is lower in B2GP-PLYP-D3(BJ)."]}, "structures": [{"species": "C2H4", "spin": "singlet", "in_ωB97X-D3(BJ)": {"parts": [{"part": "CH2", "count": 1, "distances_Å": {"C–H": [1.085, 1.085]}, "Hirshfeld_charge_e": 0.0}, {"part": "CH2", "count": 1, "distances_Å": {"C–C": 1.324, "C–H": [1.085, 1.086]}, "Hirshfeld_charge_e": 0.0}], "zero_point_energy_eV": 1.398, "harmonic_wavenumbers_cm⁻¹": "836 993 1008 1072 1249 1390 1479 1722 3152 3171 3230 3255", "atoms_Å": "C 0.000 0.000 0.000; C -1.307 -0.084 -0.196; H 0.506 0.959 0.058; H 0.617 -0.886 0.111; H -1.924 0.802 -0.308; H -1.813 -1.043 -0.252"}}, {"species": "C2H4⁺", "spin": "doublet", "⟨S²⟩_in_ωB97M-V": 0.75, "starts_relaxed": {"by the learned potential": 22, "by DFT": 7}, "in_ωB97X-D3(BJ)": {"parts": [{"part": "CH2", "count": 1, "distances_Å": {"C–H": [1.09, 1.09]}, "Hirshfeld_charge_e": 0.5, "Hirshfeld_spin": 0.5}, {"part": "CH2", "count": 1, "distances_Å": {"C–C": 1.394, "C–H": [1.09, 1.09]}, "Hirshfeld_charge_e": 0.5, "Hirshfeld_spin": 0.5}], "zero_point_energy_eV": 1.337, "harmonic_wavenumbers_cm⁻¹": "548 799 917 1103 1219 1288 1444 1532 3123 3123 3224 3242", "atoms_Å": "C 0.000 0.000 0.000; C -1.313 -0.075 -0.461; H 0.419 0.946 0.346; H 0.637 -0.885 0.025; H -1.812 0.800 -0.877; H -1.870 -1.012 -0.415"}}], "run_times": ["ωB97X-D3(BJ) relaxations of a neutral species, with its vibrations, and its single points in four functionals and with spin–orbit coupling, and its ions at that structure, its Hartree–Fock orbitals and its dipole in small fields, in PySCF, 4 runs (1 to 6 atoms): 6 to 86 s each on 4 vCPUs (AMD EPYC).", "CCSD(T) in a quadruple-zeta basis, in PySCF, 11 runs (1 to 6 atoms): 4 to 25 s each on 4 vCPUs (AMD EPYC).", "search over the ions' shapes, conformers and spins, with the learned potential OrbMol-v2, 3 runs (3 to 6 atoms): 19 to 47 s each on 4 vCPUs (AMD EPYC).", "ωB97X-D3(BJ) relaxations of a cation, with its vibrations, and its single points in four functionals and with spin–orbit coupling, in PySCF, 4 runs (1 to 6 atoms): 4 to 230 s each on 4 vCPUs (AMD EPYC, Intel Xeon).", "ωB97X-D3(BJ) relaxations of an anion, in PySCF (6 atoms): 246 s on 4 vCPUs (Intel Xeon).", "ωB97X-D3(BJ) relaxations of an anion, with its vibrations, and its single points in four functionals and with spin–orbit coupling, in PySCF, 3 runs (1 to 5 atoms): 4 to 56 s each on 4 vCPUs (AMD EPYC)."]}